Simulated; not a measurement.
{"series": "a molecule that passivates one dangling bond and frees an H atom (at H178, a dangling bond on Si, backed by two N and one O) in a stack of Si₂N₂O on Si(001), by the molecule", "what_changes": "the molecule", "about": "These values are gathered from the members' own records, and the series may have further members that aren't given here. A pair of members is compared in the methods that have both. The methods disagree on it if two put it in opposite orders, each by more than any stated margin, and it's otherwise too close to tell if one is within that margin. Signs are counted likewise. A percentage is null where the mean size is within the margin. Agreement between methods doesn't show that they're right.", "quantities": [{"quantity": "the barrier from the start, in eV", "methods_and_checks": ["Plane-wave PAW DFT, with waves that fade out about a cutoff of 510 eV and end at 561, the one k-point (¼, ¼, ¼) and 0.01 eV of Gaussian smearing. A learned potential proposed each route, and r²SCAN and HSE06 each relaxed its ends and its elastic band, unless a member's note says otherwise. The other hybrids are single points on HSE06's path, and the other functionals on r²SCAN's. Each member has its own lowest route, so the partner atoms can differ, as well as what the series changes. A route has a start and an end. Each is this route's own local minimum, with the reactants or the products side by side, and their lowest form can lie well under it. A site alone was relaxed once from the clean stack's structure, with no search for lower forms. Against 10 measured activation energies of H₂'s reaction with dangling bonds and of the H's loss, with zero-point terms, HSE06 was 0.35 eV off on average (16% of their size). That missed our marks, but beat predicting no change between like cases. The others' mean misses were: HISS 0.36 eV (17%), r²SCAN 0.39 eV (18%). At the Si and Ge of a channel, its barriers counted from H₂ in the gas were on average 0.33 eV too low (21%), and its energies to free an H atom 0.48 eV too high (18%). Some of the measured barriers count from H₂ dissolved in the oxide, which could move that first error by 0.1 eV (6%) either way. Those are all in Si, SiGe, SiC or SiO₂, and no other material's, passivant's or step's energy was checked."], "members": [{"member": "HCl", "note": "In HSE06 and r²SCAN the program warned that an end may lie above its minimum, which would make the barrier from it too low. In HSE06 the path from the end has to climb at least 2.33 eV out of a well past the top, which is more than its barrier. So no rate is given that way. In HSE06 the path passes a well of at least 2.33 eV, so it is more than one step, and only one of its tops was climbed. In HSE06 the path dips at least 2.33 eV under its start on that side of the top, so the barrier from that dip is higher. In r²SCAN the path from the end has to climb at least 2.38 eV out of a well past the top, which is more than its barrier. So no rate is given that way. In r²SCAN the path passes a well of at least 2.38 eV, so it is more than one step, and only one of its tops was climbed. In r²SCAN the path dips at least 2.38 eV under its start on that side of the top, so the barrier from that dip is higher. In r²SCAN another route's end, with the products placed otherwise, lies 0.17 eV under this one's, so the barrier from there is that much higher.", "HSE06": 0.31, "HISS": 0.27, "LC-ωPBE": 0.25, "r²SCAN": 0.29, "r²SCAN+rVV10": 0.3, "RPBE": 0.4}, {"member": "HF", "note": "In HSE06 and r²SCAN the H that is given off ends bonded to Si197, and not as a free atom. In HSE06 and r²SCAN the program warned that an end may lie above its minimum, which would make the barrier from it too low.", "HSE06": 0.98, "HISS": 1.07, "LC-ωPBE": 0.99, "r²SCAN": 0.9, "r²SCAN+rVV10": 0.91, "RPBE": 0.88}, {"member": "H₂", "HSE06": 0.24, "HISS": 0.24, "LC-ωPBE": 0.25, "r²SCAN": 0.24, "r²SCAN+rVV10": 0.24, "RPBE": 0.31}, {"member": "H₂O", "note": "In HSE06 and r²SCAN the H that is given off ends bonded to Si197, and not as a free atom.", "HSE06": 1.18, "HISS": 1.27, "LC-ωPBE": 1.2, "r²SCAN": 1.12, "r²SCAN+rVV10": 1.13, "RPBE": 1.11}], "agreement": {"margin": 0.05, "all methods": {"on_each_member's_sign": {"agree": 4, "disagree": 0}, "on_each_pair's_order": {"agree": 5, "disagree": 0, "too_close_to_tell": 1}}, "HISS against HSE06": {"on_each_member's_sign": {"agree": 4, "disagree": 0}, "on_each_pair's_order": {"agree": 5, "disagree": 0, "too_close_to_tell": 1}, "mean_difference": 0.035, "mean_absolute_difference_as_percent_of_the_mean_size": 8.1, "mean_absolute_difference_in_changes_between_members_as_percent_of_their_mean_size": 13.8}, "LC-ωPBE against HSE06": {"on_each_member's_sign": {"agree": 4, "disagree": 0}, "on_each_pair's_order": {"agree": 5, "disagree": 0, "too_close_to_tell": 1}, "mean_difference": -0.005, "mean_absolute_difference_as_percent_of_the_mean_size": 3.7, "mean_absolute_difference_in_changes_between_members_as_percent_of_their_mean_size": 6.9}, "r²SCAN against HSE06": {"on_each_member's_sign": {"agree": 4, "disagree": 0}, "on_each_pair's_order": {"agree": 5, "disagree": 0, "too_close_to_tell": 1}, "mean_difference": -0.04, "mean_absolute_difference_as_percent_of_the_mean_size": 5.9, "mean_absolute_difference_in_changes_between_members_as_percent_of_their_mean_size": 8.0}, "r²SCAN+rVV10 against HSE06": {"on_each_member's_sign": {"agree": 4, "disagree": 0}, "on_each_pair's_order": {"agree": 6, "disagree": 0}, "mean_difference": -0.0325, "mean_absolute_difference_as_percent_of_the_mean_size": 4.8, "mean_absolute_difference_in_changes_between_members_as_percent_of_their_mean_size": 7.2}, "RPBE against HSE06": {"on_each_member's_sign": {"agree": 4, "disagree": 0}, "on_each_pair's_order": {"agree": 6, "disagree": 0}, "mean_difference": -0.0025, "mean_absolute_difference_as_percent_of_the_mean_size": 12.2, "mean_absolute_difference_in_changes_between_members_as_percent_of_their_mean_size": 20.3}}}, {"quantity": "the reverse barrier, in eV", "methods_and_checks": ["Plane-wave PAW DFT, with waves that fade out about a cutoff of 510 eV and end at 561, the one k-point (¼, ¼, ¼) and 0.01 eV of Gaussian smearing. A learned potential proposed each route, and r²SCAN and HSE06 each relaxed its ends and its elastic band, unless a member's note says otherwise. The other hybrids are single points on HSE06's path, and the other functionals on r²SCAN's. Each member has its own lowest route, so the partner atoms can differ, as well as what the series changes. A route has a start and an end. Each is this route's own local minimum, with the reactants or the products side by side, and their lowest form can lie well under it. A site alone was relaxed once from the clean stack's structure, with no search for lower forms. Against 10 measured activation energies of H₂'s reaction with dangling bonds and of the H's loss, with zero-point terms, HSE06 was 0.35 eV off on average (16% of their size). That missed our marks, but beat predicting no change between like cases. The others' mean misses were: HISS 0.36 eV (17%), r²SCAN 0.39 eV (18%). At the Si and Ge of a channel, its barriers counted from H₂ in the gas were on average 0.33 eV too low (21%), and its energies to free an H atom 0.48 eV too high (18%). Some of the measured barriers count from H₂ dissolved in the oxide, which could move that first error by 0.1 eV (6%) either way. Those are all in Si, SiGe, SiC or SiO₂, and no other material's, passivant's or step's energy was checked."], "members": [{"member": "HCl", "note": "In HSE06 and r²SCAN the program warned that an end may lie above its minimum, which would make the barrier from it too low. In HSE06 the path from the end has to climb at least 2.33 eV out of a well past the top, which is more than its barrier. So no rate is given that way. In HSE06 the path passes a well of at least 2.33 eV, so it is more than one step, and only one of its tops was climbed. In HSE06 the path dips at least 2.33 eV under its start on that side of the top, so the barrier from that dip is higher. In r²SCAN the path from the end has to climb at least 2.38 eV out of a well past the top, which is more than its barrier. So no rate is given that way. In r²SCAN the path passes a well of at least 2.38 eV, so it is more than one step, and only one of its tops was climbed. In r²SCAN the path dips at least 2.38 eV under its start on that side of the top, so the barrier from that dip is higher. In r²SCAN another route's end, with the products placed otherwise, lies 0.17 eV under this one's, so the barrier from there is that much higher.", "HSE06": 0.17, "HISS": 0.19, "LC-ωPBE": 0.24, "r²SCAN": 0.18, "r²SCAN+rVV10": 0.19, "RPBE": 0.16}, {"member": "HF", "note": "In HSE06 and r²SCAN the H that is given off ends bonded to Si197, and not as a free atom. In HSE06 and r²SCAN the program warned that an end may lie above its minimum, which would make the barrier from it too low.", "HSE06": 1.52, "HISS": 1.58, "LC-ωPBE": 1.46, "r²SCAN": 1.54, "r²SCAN+rVV10": 1.51, "RPBE": 1.43}, {"member": "H₂", "HSE06": 0.08, "HISS": 0.15, "LC-ωPBE": 0.18, "r²SCAN": 0.08, "r²SCAN+rVV10": 0.09, "RPBE": 0.01}, {"member": "H₂O", "note": "In HSE06 and r²SCAN the H that is given off ends bonded to Si197, and not as a free atom.", "HSE06": 1.25, "HISS": 1.34, "LC-ωPBE": 1.22, "r²SCAN": 1.26, "r²SCAN+rVV10": 1.23, "RPBE": 1.16}], "agreement": {"margin": 0.05, "all methods": {"on_each_member's_sign": {"agree": 3, "disagree": 0, "too_close_to_tell": 1}, "on_each_pair's_order": {"agree": 5, "disagree": 0, "too_close_to_tell": 1}}, "HISS against HSE06": {"on_each_member's_sign": {"agree": 4, "disagree": 0}, "on_each_pair's_order": {"agree": 5, "disagree": 0, "too_close_to_tell": 1}, "mean_difference": 0.06, "mean_absolute_difference_as_percent_of_the_mean_size": 7.9, "mean_absolute_difference_in_changes_between_members_as_percent_of_their_mean_size": 4.1}, "LC-ωPBE against HSE06": {"on_each_member's_sign": {"agree": 4, "disagree": 0}, "on_each_pair's_order": {"agree": 6, "disagree": 0}, "mean_difference": 0.02, "mean_absolute_difference_as_percent_of_the_mean_size": 8.6, "mean_absolute_difference_in_changes_between_members_as_percent_of_their_mean_size": 10.7}, "r²SCAN against HSE06": {"on_each_member's_sign": {"agree": 4, "disagree": 0}, "on_each_pair's_order": {"agree": 6, "disagree": 0}, "mean_difference": 0.01, "mean_absolute_difference_as_percent_of_the_mean_size": 1.3, "mean_absolute_difference_in_changes_between_members_as_percent_of_their_mean_size": 1.1}, "r²SCAN+rVV10 against HSE06": {"on_each_member's_sign": {"agree": 4, "disagree": 0}, "on_each_pair's_order": {"agree": 6, "disagree": 0}, "mean_difference": 0.0, "mean_absolute_difference_as_percent_of_the_mean_size": 2.0, "mean_absolute_difference_in_changes_between_members_as_percent_of_their_mean_size": 2.6}, "RPBE against HSE06": {"on_each_member's_sign": {"agree": 3, "disagree": 0, "too_close_to_tell": 1}, "on_each_pair's_order": {"agree": 6, "disagree": 0}, "mean_difference": -0.065, "mean_absolute_difference_as_percent_of_the_mean_size": 8.6, "mean_absolute_difference_in_changes_between_members_as_percent_of_their_mean_size": 4.8}}}, {"quantity": "the reaction energy, in eV", "methods_and_checks": ["Plane-wave PAW DFT, with waves that fade out about a cutoff of 510 eV and end at 561, the one k-point (¼, ¼, ¼) and 0.01 eV of Gaussian smearing. A learned potential proposed each route, and r²SCAN and HSE06 each relaxed its ends and its elastic band, unless a member's note says otherwise. The other hybrids are single points on HSE06's path, and the other functionals on r²SCAN's. Each member has its own lowest route, so the partner atoms can differ, as well as what the series changes. A route has a start and an end. Each is this route's own local minimum, with the reactants or the products side by side, and their lowest form can lie well under it. A site alone was relaxed once from the clean stack's structure, with no search for lower forms. Against 10 measured activation energies of H₂'s reaction with dangling bonds and of the H's loss, with zero-point terms, HSE06 was 0.35 eV off on average (16% of their size). That missed our marks, but beat predicting no change between like cases. The others' mean misses were: HISS 0.36 eV (17%), r²SCAN 0.39 eV (18%). At the Si and Ge of a channel, its barriers counted from H₂ in the gas were on average 0.33 eV too low (21%), and its energies to free an H atom 0.48 eV too high (18%). Some of the measured barriers count from H₂ dissolved in the oxide, which could move that first error by 0.1 eV (6%) either way. Those are all in Si, SiGe, SiC or SiO₂, and no other material's, passivant's or step's energy was checked."], "members": [{"member": "HCl", "note": "In HSE06 and r²SCAN the program warned that an end may lie above its minimum, which would make the barrier from it too low. In HSE06 the path from the end has to climb at least 2.33 eV out of a well past the top, which is more than its barrier. So no rate is given that way. In HSE06 the path passes a well of at least 2.33 eV, so it is more than one step, and only one of its tops was climbed. In HSE06 the path dips at least 2.33 eV under its start on that side of the top, so the barrier from that dip is higher. In r²SCAN the path from the end has to climb at least 2.38 eV out of a well past the top, which is more than its barrier. So no rate is given that way. In r²SCAN the path passes a well of at least 2.38 eV, so it is more than one step, and only one of its tops was climbed. In r²SCAN the path dips at least 2.38 eV under its start on that side of the top, so the barrier from that dip is higher. In r²SCAN another route's end, with the products placed otherwise, lies 0.17 eV under this one's, so the barrier from there is that much higher.", "HSE06": 0.14, "HISS": 0.09, "LC-ωPBE": 0.02, "r²SCAN": 0.1, "r²SCAN+rVV10": 0.11, "RPBE": 0.25}, {"member": "HF", "note": "In HSE06 and r²SCAN the H that is given off ends bonded to Si197, and not as a free atom. In HSE06 and r²SCAN the program warned that an end may lie above its minimum, which would make the barrier from it too low.", "HSE06": -0.54, "HISS": -0.51, "LC-ωPBE": -0.47, "r²SCAN": -0.64, "r²SCAN+rVV10": -0.61, "RPBE": -0.55}, {"member": "H₂", "HSE06": 0.15, "HISS": 0.09, "LC-ωPBE": 0.07, "r²SCAN": 0.16, "r²SCAN+rVV10": 0.15, "RPBE": 0.3}, {"member": "H₂O", "note": "In HSE06 and r²SCAN the H that is given off ends bonded to Si197, and not as a free atom.", "HSE06": -0.07, "HISS": -0.07, "LC-ωPBE": -0.02, "r²SCAN": -0.14, "r²SCAN+rVV10": -0.1, "RPBE": -0.05}], "agreement": {"margin": 0.05, "all methods": {"on_each_member's_sign": {"agree": 2, "disagree": 0, "too_close_to_tell": 2}, "on_each_pair's_order": {"agree": 4, "disagree": 0, "too_close_to_tell": 2}}, "HISS against HSE06": {"on_each_member's_sign": {"agree": 4, "disagree": 0}, "on_each_pair's_order": {"agree": 5, "disagree": 0, "too_close_to_tell": 1}, "mean_difference": -0.02, "mean_absolute_difference_as_percent_of_the_mean_size": 15.6, "mean_absolute_difference_in_changes_between_members_as_percent_of_their_mean_size": 14.0}, "LC-ωPBE against HSE06": {"on_each_member's_sign": {"agree": 2, "disagree": 0, "too_close_to_tell": 2}, "on_each_pair's_order": {"agree": 4, "disagree": 0, "too_close_to_tell": 2}, "mean_difference": -0.02, "mean_absolute_difference_as_percent_of_the_mean_size": 35.6, "mean_absolute_difference_in_changes_between_members_as_percent_of_their_mean_size": 30.7}, "r²SCAN against HSE06": {"on_each_member's_sign": {"agree": 4, "disagree": 0}, "on_each_pair's_order": {"agree": 5, "disagree": 0, "too_close_to_tell": 1}, "mean_difference": -0.05, "mean_absolute_difference_as_percent_of_the_mean_size": 24.4, "mean_absolute_difference_in_changes_between_members_as_percent_of_their_mean_size": 15.8}, "r²SCAN+rVV10 against HSE06": {"on_each_member's_sign": {"agree": 4, "disagree": 0}, "on_each_pair's_order": {"agree": 5, "disagree": 0, "too_close_to_tell": 1}, "mean_difference": -0.0325, "mean_absolute_difference_as_percent_of_the_mean_size": 14.4, "mean_absolute_difference_in_changes_between_members_as_percent_of_their_mean_size": 9.2}, "RPBE against HSE06": {"on_each_member's_sign": {"agree": 3, "disagree": 0, "too_close_to_tell": 1}, "on_each_pair's_order": {"agree": 5, "disagree": 0, "too_close_to_tell": 1}, "mean_difference": 0.0675, "mean_absolute_difference_as_percent_of_the_mean_size": 32.2, "mean_absolute_difference_in_changes_between_members_as_percent_of_their_mean_size": 25.0}}}, {"quantity": "the top's height over the separated reactants, with the site neutral, any molecule in the gas and any carrier at the band edge of Si, in eV", "methods_and_checks": ["Plane-wave PAW DFT, with waves that fade out about a cutoff of 510 eV and end at 561, the one k-point (¼, ¼, ¼) and 0.01 eV of Gaussian smearing. A learned potential proposed each route, and r²SCAN and HSE06 each relaxed its ends and its elastic band, unless a member's note says otherwise. The other hybrids are single points on HSE06's path, and the other functionals on r²SCAN's. Each member has its own lowest route, so the partner atoms can differ, as well as what the series changes. A route has a start and an end. Each is this route's own local minimum, with the reactants or the products side by side, and their lowest form can lie well under it. A site alone was relaxed once from the clean stack's structure, with no search for lower forms. Against 10 measured activation energies of H₂'s reaction with dangling bonds and of the H's loss, with zero-point terms, HSE06 was 0.35 eV off on average (16% of their size). That missed our marks, but beat predicting no change between like cases. The others' mean misses were: HISS 0.36 eV (17%), r²SCAN 0.39 eV (18%). At the Si and Ge of a channel, its barriers counted from H₂ in the gas were on average 0.33 eV too low (21%), and its energies to free an H atom 0.48 eV too high (18%). Some of the measured barriers count from H₂ dissolved in the oxide, which could move that first error by 0.1 eV (6%) either way. Those are all in Si, SiGe, SiC or SiO₂, and no other material's, passivant's or step's energy was checked."], "members": [{"member": "HCl", "note": "In HSE06 and r²SCAN the program warned that an end may lie above its minimum, which would make the barrier from it too low. In HSE06 the path from the end has to climb at least 2.33 eV out of a well past the top, which is more than its barrier. So no rate is given that way. In HSE06 the path passes a well of at least 2.33 eV, so it is more than one step, and only one of its tops was climbed. In HSE06 the path dips at least 2.33 eV under its start on that side of the top, so the barrier from that dip is higher. In r²SCAN the path from the end has to climb at least 2.38 eV out of a well past the top, which is more than its barrier. So no rate is given that way. In r²SCAN the path passes a well of at least 2.38 eV, so it is more than one step, and only one of its tops was climbed. In r²SCAN the path dips at least 2.38 eV under its start on that side of the top, so the barrier from that dip is higher. In r²SCAN another route's end, with the products placed otherwise, lies 0.17 eV under this one's, so the barrier from there is that much higher.", "HSE06": 1.57, "HISS": 1.44, "LC-ωPBE": 1.46, "r²SCAN": 1.3, "r²SCAN+rVV10": 0.97, "RPBE": 2.35}, {"member": "HF", "note": "In HSE06 and r²SCAN the H that is given off ends bonded to Si197, and not as a free atom. In HSE06 and r²SCAN the program warned that an end may lie above its minimum, which would make the barrier from it too low.", "HSE06": 1.09, "HISS": 1.12, "LC-ωPBE": 1.08, "r²SCAN": 0.79, "r²SCAN+rVV10": 0.62, "RPBE": 1.36}, {"member": "H₂", "HSE06": 0.89, "HISS": 0.86, "LC-ωPBE": 0.91, "r²SCAN": 0.83, "r²SCAN+rVV10": 0.72, "RPBE": 1.25}, {"member": "H₂O", "note": "In HSE06 and r²SCAN the H that is given off ends bonded to Si197, and not as a free atom.", "HSE06": 1.23, "HISS": 1.27, "LC-ωPBE": 1.24, "r²SCAN": 0.93, "r²SCAN+rVV10": 0.69, "RPBE": 1.67}], "agreement": {"margin": 0.05, "all methods": {"on_each_member's_sign": {"agree": 4, "disagree": 0}, "on_each_pair's_order": {"agree": 4, "disagree": 1, "too_close_to_tell": 1}}, "HISS against HSE06": {"on_each_member's_sign": {"agree": 4, "disagree": 0}, "on_each_pair's_order": {"agree": 6, "disagree": 0}, "mean_difference": -0.0225, "mean_absolute_difference_as_percent_of_the_mean_size": 4.8, "mean_absolute_difference_in_changes_between_members_as_percent_of_their_mean_size": 26.1}, "LC-ωPBE against HSE06": {"on_each_member's_sign": {"agree": 4, "disagree": 0}, "on_each_pair's_order": {"agree": 6, "disagree": 0}, "mean_difference": -0.0225, "mean_absolute_difference_as_percent_of_the_mean_size": 3.1, "mean_absolute_difference_in_changes_between_members_as_percent_of_their_mean_size": 18.8}, "r²SCAN against HSE06": {"on_each_member's_sign": {"agree": 4, "disagree": 0}, "on_each_pair's_order": {"agree": 5, "disagree": 0, "too_close_to_tell": 1}, "mean_difference": -0.233, "mean_absolute_difference_as_percent_of_the_mean_size": 19.5, "mean_absolute_difference_in_changes_between_members_as_percent_of_their_mean_size": 34.4}, "r²SCAN+rVV10 against HSE06": {"on_each_member's_sign": {"agree": 4, "disagree": 0}, "on_each_pair's_order": {"agree": 4, "disagree": 1, "too_close_to_tell": 1}, "mean_difference": -0.445, "mean_absolute_difference_as_percent_of_the_mean_size": 37.2, "mean_absolute_difference_in_changes_between_members_as_percent_of_their_mean_size": 62.4}, "RPBE against HSE06": {"on_each_member's_sign": {"agree": 4, "disagree": 0}, "on_each_pair's_order": {"agree": 6, "disagree": 0}, "mean_difference": 0.463, "mean_absolute_difference_as_percent_of_the_mean_size": 38.7, "mean_absolute_difference_in_changes_between_members_as_percent_of_their_mean_size": 73.9}}}, {"quantity": "the reaction energy between the separated reactants and products, in eV", "methods_and_checks": ["Plane-wave PAW DFT, with waves that fade out about a cutoff of 510 eV and end at 561, the one k-point (¼, ¼, ¼) and 0.01 eV of Gaussian smearing. A learned potential proposed each route, and r²SCAN and HSE06 each relaxed its ends and its elastic band, unless a member's note says otherwise. The other hybrids are single points on HSE06's path, and the other functionals on r²SCAN's. Each member has its own lowest route, so the partner atoms can differ, as well as what the series changes. A route has a start and an end. Each is this route's own local minimum, with the reactants or the products side by side, and their lowest form can lie well under it. A site alone was relaxed once from the clean stack's structure, with no search for lower forms. Against 10 measured activation energies of H₂'s reaction with dangling bonds and of the H's loss, with zero-point terms, HSE06 was 0.35 eV off on average (16% of their size). That missed our marks, but beat predicting no change between like cases. The others' mean misses were: HISS 0.36 eV (17%), r²SCAN 0.39 eV (18%). At the Si and Ge of a channel, its barriers counted from H₂ in the gas were on average 0.33 eV too low (21%), and its energies to free an H atom 0.48 eV too high (18%). Some of the measured barriers count from H₂ dissolved in the oxide, which could move that first error by 0.1 eV (6%) either way. Those are all in Si, SiGe, SiC or SiO₂, and no other material's, passivant's or step's energy was checked."], "members": [{"member": "HCl", "note": "In HSE06 and r²SCAN the program warned that an end may lie above its minimum, which would make the barrier from it too low. In HSE06 the path from the end has to climb at least 2.33 eV out of a well past the top, which is more than its barrier. So no rate is given that way. In HSE06 the path passes a well of at least 2.33 eV, so it is more than one step, and only one of its tops was climbed. In HSE06 the path dips at least 2.33 eV under its start on that side of the top, so the barrier from that dip is higher. In r²SCAN the path from the end has to climb at least 2.38 eV out of a well past the top, which is more than its barrier. So no rate is given that way. In r²SCAN the path passes a well of at least 2.38 eV, so it is more than one step, and only one of its tops was climbed. In r²SCAN the path dips at least 2.38 eV under its start on that side of the top, so the barrier from that dip is higher. In r²SCAN another route's end, with the products placed otherwise, lies 0.17 eV under this one's, so the barrier from there is that much higher.", "HSE06": 1.01, "HISS": 0.87, "LC-ωPBE": 0.86, "r²SCAN": 0.93, "r²SCAN+rVV10": 0.67, "RPBE": 1.68}, {"member": "HF", "note": "In HSE06 and r²SCAN the H that is given off ends bonded to Si197, and not as a free atom. In HSE06 and r²SCAN the program warned that an end may lie above its minimum, which would make the barrier from it too low.", "HSE06": -0.65, "HISS": -0.8, "LC-ωPBE": -0.75, "r²SCAN": -0.74, "r²SCAN+rVV10": -0.83, "RPBE": -0.22}, {"member": "H₂", "HSE06": 0.45, "HISS": 0.36, "LC-ωPBE": 0.39, "r²SCAN": 0.58, "r²SCAN+rVV10": 0.56, "RPBE": 0.73}], "agreement": {"margin": 0.05, "all methods": {"on_each_member's_sign": {"agree": 3, "disagree": 0}, "on_each_pair's_order": {"agree": 3, "disagree": 0}}, "HISS against HSE06": {"on_each_member's_sign": {"agree": 3, "disagree": 0}, "on_each_pair's_order": {"agree": 3, "disagree": 0}, "mean_difference": -0.127, "mean_absolute_difference_as_percent_of_the_mean_size": 18.0, "mean_absolute_difference_in_changes_between_members_as_percent_of_their_mean_size": 3.6}, "LC-ωPBE against HSE06": {"on_each_member's_sign": {"agree": 3, "disagree": 0}, "on_each_pair's_order": {"agree": 3, "disagree": 0}, "mean_difference": -0.103, "mean_absolute_difference_as_percent_of_the_mean_size": 14.7, "mean_absolute_difference_in_changes_between_members_as_percent_of_their_mean_size": 5.4}, "r²SCAN against HSE06": {"on_each_member's_sign": {"agree": 3, "disagree": 0}, "on_each_pair's_order": {"agree": 3, "disagree": 0}, "mean_difference": -0.0133, "mean_absolute_difference_as_percent_of_the_mean_size": 14.2, "mean_absolute_difference_in_changes_between_members_as_percent_of_their_mean_size": 13.3}, "r²SCAN+rVV10 against HSE06": {"on_each_member's_sign": {"agree": 3, "disagree": 0}, "on_each_pair's_order": {"agree": 3, "disagree": 0}, "mean_difference": -0.137, "mean_absolute_difference_as_percent_of_the_mean_size": 29.9, "mean_absolute_difference_in_changes_between_members_as_percent_of_their_mean_size": 27.1}, "RPBE against HSE06": {"on_each_member's_sign": {"agree": 3, "disagree": 0}, "on_each_pair's_order": {"agree": 3, "disagree": 0}, "mean_difference": 0.46, "mean_absolute_difference_as_percent_of_the_mean_size": 65.4, "mean_absolute_difference_in_changes_between_members_as_percent_of_their_mean_size": 23.5}}}]}